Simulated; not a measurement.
{"material": "amorphous SiO₂/largely crystalline HfO₂ with an oxide layer of Ca, at 3.6×10¹⁴ cations/cm²", "family": "thinner and thicker dipole layers between amorphous silica and largely crystalline hafnia", "design": {"dopant": "Ca", "codopant": null, "share": 50, "cations": 4}, "added_cations_1e14_per_cm2": {"Ca": 3.63}, "method": "Learned potentials made this structure. NEP89 quenched the two films, and PET-MAD relaxed them, and then, with every mass set to 25 u, melted the middle of the stack at 5000 K, held it at 3200 K for 4.5 ps, cooled it to 1400 K in 9 ps and then to 100 K, and relaxed it. r²SCAN at 500 eV (PAW, Γ point, dipole correction) then relaxed it for up to 12 steps, towards 0.12 eV/Å. Atoms tagged 0 stayed where the potentials put them, and those tagged 2 moved as one body. The undoped stacks' and crystalline oxides' values were calculated beforehand in the DFT code, with the same PAW files. A threshold shift is the vacuum step of a blank, which is the same stack with a layer of HfO₂, less this stack's. The blank's layer has as many cations as this one. What HSE06 adds to the blank is taken from a blank with eight. No cell was tested for whether bonds still join the silica to the hafnia.", "check_against_measurements": "At this dose the method failed its check. With La, Al and Y, mean shifts from the blank were 0.165 V off, where predicting no shift gives 0.166, though the three came out in the measured order. From the stack with no layer, which wasn't the check's zero, they were 0.05 V off. The measured values were interpolated or scaled from other doses, and the other elements and quantities are unchecked at this one. No measured shift was compared for Ca.", "limits": "There is no silicon channel, gate metal or fixed charge, and the layer was put at the interface by hand. The potentials have no explicit long-range electrostatics. PET-MAD's energies favour large dipoles more than r²SCAN's do, so it probably exaggerates differences between layers. The slab's free faces can set its gap. The melt's height is fixed by an assumed volume for each oxide, which the added thickness mostly repeats.", "note": "This is one small glass. Its step scatters from glass to glass by 0.6 to 1.2 V, depending on the layer, so only the mean of many is a prediction. A state's shares are as the DFT code divides it among the atoms, and another division would give other shares.", "zero_of_the_shifts": "The blank only adds HfO₂ to HfO₂, which should shift nothing, yet its vacuum step lies 0.21 ± 0.05 V from that of the stack with no layer, for an unknown cause. So the zero of these shifts is unsure by about that much, and those from the blank were mostly more negative than the measured ones.", "threshold_shift_of_all_cells_V": {"mean": -0.455, "standard_error": 0.08, "cells": 128, "mean_from_the_stack_with_no_layer": -0.241}, "r2SCAN": {"vacuum_step_hafnia_less_silica_eV": -0.703, "slab_gap_eV": 3.975, "highest_filled_state_shares": {"O": 0.95, "Si": 0.03, "Hf": 0.0, "Ca": 0.02}, "lowest_empty_state_shares": {"O": 0.39, "Si": 0.0, "Hf": 0.6, "Ca": 0.0}, "threshold_shift_V": -1.182, "largest_force_left_eV_per_angstrom": 0.073, "dopants": {"Ca": {"effective_coordination_number": 4.93, "oxygen_bond_angstrom": 2.361, "share_of_its_oxygens_on_Si": 0.57, "share_of_its_oxygens_on_Hf": 0.62}}, "Si_O_Si_bridges": 43, "oxygens_on_one_Si": 10, "O_O_bonds": 0}, "structure_from_the_learned_potentials": {"cell_angstrom": [10.5, 10.5, 28.0], "elements": "O O Si O Si Si Si O O O O Si O O O O O O O Si O Si O Si O Si Si O O Si O Si O O O O O Si O O Si O Si Si O O Si O O O O Si Si O O O Si O Si O O O O O O O O Si O Si Si O Hf O O Hf O Hf O O Hf O Hf O O O O O Hf Hf O O Hf O O O O Hf O O Hf O O O O O O O Hf Hf O O O O Hf O Hf O Hf Hf O O Hf Hf Hf O O Hf O O Hf O Hf O O O O Hf O Hf O O O O O Ca O Ca O Ca O Ca", "tags": "01110001101101101001010101101101101111000100010111111011000110001001110122111111122221211221121121211211112212212122222112221121222221112211212111111111", "positions_angstrom": [[1.367, 3.552, 9.121], [9.357, 4.996, 12.464], [6.932, 4.816, 9.594], [6.666, 9.212, 17.294], [2.68, 0.043, 7.326], [1.785, 3.06, 7.625], [7.221, 2.867, 6.01], [4.474, 10.072, 12.971], [9.024, 9.542, 11.136], [1.906, 1.447, 7.558], [6.384, 9.24, 11.43], [4.876, 8.882, 11.963], [5.672, 4.278, 8.713], [10.17, 6.762, 16.694], [4.9, 7.318, 12.426], [3.459, 10.0, 8.672], [1.141, 5.169, 11.153], [0.466, 3.497, 6.7], [2.461, 7.602, 8.652], [0.854, 2.564, 13.494], [6.526, 1.433, 5.608], [0.032, 5.984, 11.982], [8.234, 2.994, 7.362], [7.561, 10.017, 10.642], [9.153, 5.465, 6.632], [5.743, 5.956, 12.306], [1.263, 8.229, 13.478], [6.089, 9.77, 6.842], [7.626, 1.055, 11.213], [7.071, 7.489, 14.442], [8.081, 5.749, 8.95], [10.424, 8.752, 10.874], [1.009, 2.597, 11.791], [5.876, 3.805, 6.223], [1.329, 1.233, 14.203], [10.056, 7.165, 10.943], [6.297, 5.688, 10.822], [1.621, 3.674, 10.751], [10.291, 7.312, 7.945], [7.688, 7.738, 7.42], [4.943, 3.433, 7.533], [2.764, 7.916, 13.946], [8.811, 6.591, 7.753], [9.366, 3.856, 6.48], [3.839, 0.305, 6.178], [3.788, 8.712, 10.782], [5.399, 0.698, 6.575], [3.227, 3.596, 10.994], [8.328, 4.386, 14.964], [6.885, 6.2, 13.43], [0.539, 6.771, 13.315], [8.809, 3.892, 13.515], [7.09, 2.58, 11.334], [5.242, 8.067, 8.632], [7.699, 3.51, 10.181], [9.645, 2.494, 13.553], [3.756, 8.474, 9.204], [8.5, 3.417, 5.09], [6.584, 8.789, 8.01], [5.494, 2.518, 11.21], [8.216, 8.525, 13.926], [1.533, 9.385, 7.029], [3.312, 3.668, 7.323], [7.314, 9.8, 9.059], [1.242, 3.968, 14.154], [0.505, 9.265, 9.422], [5.182, 1.82, 7.765], [4.741, 0.85, 13.993], [0.594, 8.99, 14.739], [4.326, 3.217, 12.086], [1.046, 8.33, 8.208], [0.978, 9.038, 12.084], [8.4, 9.572, 21.375], [4.902, 0.507, 22.903], [6.277, 1.275, 14.166], [2.983, 7.91, 18.734], [1.16, 1.819, 17.968], [4.917, 10.422, 17.321], [8.292, 9.327, 19.321], [4.119, 0.541, 15.464], [10.233, 2.98, 18.735], [10.147, 5.44, 21.094], [1.396, 4.32, 21.379], [3.15, 0.184, 21.091], [3.148, 5.431, 21.085], [1.469, 9.215, 19.231], [10.15, 0.189, 21.083], [6.623, 4.317, 17.18], [9.443, 8.43, 15.663], [6.65, 6.907, 22.476], [1.398, 0.506, 22.904], [9.992, 9.294, 17.429], [3.968, 7.521, 15.438], [1.395, 2.948, 22.854], [10.01, 4.074, 17.1], [8.634, 1.696, 18.712], [4.895, 2.949, 22.858], [8.536, 5.392, 16.99], [3.148, 2.905, 20.897], [7.787, 6.969, 15.812], [6.816, 2.954, 18.75], [8.397, 5.759, 22.91], [4.942, 5.693, 15.512], [3.727, 1.034, 18.312], [1.382, 4.02, 19.344], [4.017, 2.227, 13.332], [10.148, 8.162, 20.897], [6.649, 8.161, 20.893], [6.639, 7.959, 18.864], [10.15, 6.91, 22.482], [4.899, 5.758, 22.899], [3.053, 6.499, 16.98], [10.15, 2.913, 20.896], [8.385, 4.185, 19.197], [3.15, 6.904, 22.472], [3.149, 8.157, 20.889], [10.15, 1.656, 22.477], [6.651, 0.188, 21.086], [6.65, 1.654, 22.481], [2.877, 2.725, 18.731], [6.44, 1.331, 17.564], [8.4, 0.506, 22.903], [1.399, 9.571, 21.375], [3.149, 1.654, 22.482], [10.292, 7.831, 18.791], [1.386, 6.729, 18.916], [8.398, 8.201, 22.849], [4.623, 5.156, 17.427], [4.898, 8.199, 22.847], [8.401, 2.948, 22.851], [4.898, 4.316, 21.378], [6.65, 5.436, 21.087], [8.399, 4.323, 21.381], [3.216, 3.778, 17.085], [4.907, 9.283, 19.219], [8.309, 6.8, 18.533], [1.401, 8.2, 22.848], [4.9, 9.57, 21.375], [4.907, 3.806, 19.156], [8.223, 0.052, 17.658], [1.401, 5.758, 22.905], [8.709, 10.431, 15.749], [6.644, 2.909, 20.9], [3.482, 8.934, 16.909], [5.709, 8.261, 14.825], [1.733, 0.364, 16.135], [7.43, 3.3, 12.765], [8.306, 0.454, 13.682], [5.028, 6.722, 18.658], [1.368, 4.962, 16.144], [4.897, 4.618, 12.767], [6.1, 3.735, 14.792]]}, "structure_after_r2SCAN": {"cell_angstrom": [10.5, 10.5, 28.0], "elements": "O O Si O Si Si Si O O O O Si O O O O O O O Si O Si O Si O Si Si O O Si O Si O O O O O Si O O Si O Si Si O O Si O O O O Si Si O O O Si O Si O O O O O O O O Si O Si Si O Hf O O Hf O Hf O O Hf O Hf O O O O O Hf Hf O O Hf O O O O Hf O O Hf O O O O O O O Hf Hf O O O O Hf O Hf O Hf Hf O O Hf Hf Hf O O Hf O O Hf O Hf O O O O Hf O Hf O O O O O Ca O Ca O Ca O Ca", "tags": "01110001101101101001010101101101101111000100010111111011000110001001110122111111122221211221121121211211112212212122222112221121222221112211212111111111", "positions_angstrom": [[1.367, 3.552, 9.121], [9.367, 4.896, 12.359], [6.959, 4.772, 9.573], [6.663, 8.958, 17.169], [2.68, 0.043, 7.326], [1.785, 3.06, 7.625], [7.221, 2.867, 6.01], [4.47, 9.981, 12.921], [9.031, 9.46, 11.139], [1.906, 1.447, 7.558], [6.407, 9.148, 11.418], [4.896, 8.784, 11.943], [5.672, 4.278, 8.713], [10.192, 6.524, 16.572], [4.905, 7.208, 12.354], [3.459, 10.0, 8.672], [1.208, 5.133, 11.168], [0.466, 3.497, 6.7], [2.461, 7.602, 8.652], [0.849, 2.454, 13.41], [6.526, 1.433, 5.608], [0.034, 5.917, 11.933], [8.234, 2.994, 7.362], [7.572, 9.948, 10.643], [9.153, 5.465, 6.632], [5.76, 5.858, 12.263], [1.301, 8.115, 13.425], [6.089, 9.77, 6.842], [7.656, 0.986, 11.184], [7.099, 7.36, 14.381], [8.081, 5.749, 8.95], [10.435, 8.691, 10.856], [1.004, 2.524, 11.715], [5.876, 3.805, 6.223], [1.324, 1.112, 14.089], [10.086, 7.098, 10.878], [6.328, 5.629, 10.789], [1.644, 3.631, 10.739], [10.291, 7.312, 7.945], [7.688, 7.738, 7.42], [4.943, 3.433, 7.533], [2.8, 7.73, 13.814], [8.811, 6.591, 7.753], [9.366, 3.856, 6.48], [3.839, 0.305, 6.178], [3.788, 8.675, 10.776], [5.399, 0.698, 6.575], [3.245, 3.507, 10.958], [8.352, 4.264, 14.862], [6.923, 6.089, 13.353], [0.477, 6.705, 13.286], [8.83, 3.79, 13.412], [7.1, 2.502, 11.267], [5.242, 8.067, 8.632], [7.712, 3.439, 10.116], [9.643, 2.382, 13.448], [3.756, 8.474, 9.204], [8.5, 3.417, 5.09], [6.584, 8.789, 8.01], [5.507, 2.421, 11.141], [8.251, 8.379, 13.855], [1.533, 9.385, 7.029], [3.312, 3.668, 7.323], [7.314, 9.8, 9.059], [1.22, 3.862, 14.062], [0.505, 9.265, 9.422], [5.182, 1.82, 7.765], [4.769, 0.742, 13.938], [0.679, 8.868, 14.707], [4.35, 3.116, 12.035], [1.046, 8.33, 8.208], [1.007, 8.951, 12.051], [8.399, 9.238, 21.24], [4.901, 0.174, 22.767], [6.312, 1.15, 14.08], [2.995, 7.628, 18.596], [1.157, 1.574, 17.806], [4.912, 10.167, 17.216], [8.275, 9.041, 19.195], [4.14, 0.398, 15.389], [10.236, 2.71, 18.593], [10.146, 5.106, 20.958], [1.394, 3.987, 21.244], [3.149, -0.15, 20.955], [3.147, 5.097, 20.949], [1.472, 8.908, 19.08], [10.149, -0.145, 20.947], [6.634, 4.048, 17.042], [9.507, 8.218, 15.56], [6.648, 6.573, 22.34], [1.396, 0.172, 22.768], [9.974, 9.02, 17.343], [3.995, 7.282, 15.312], [1.394, 2.614, 22.718], [10.013, 3.841, 16.983], [8.634, 1.435, 18.567], [4.893, 2.616, 22.722], [8.548, 5.155, 16.866], [3.146, 2.572, 20.762], [7.803, 6.803, 15.737], [6.824, 2.685, 18.622], [8.396, 5.426, 22.774], [5.011, 5.49, 15.399], [3.671, 0.737, 18.19], [1.387, 3.732, 19.203], [4.059, 2.135, 13.292], [10.147, 7.829, 20.761], [6.647, 7.827, 20.757], [6.648, 7.687, 18.728], [10.148, 6.576, 22.346], [4.898, 5.424, 22.763], [3.083, 6.237, 16.839], [10.149, 2.579, 20.76], [8.387, 3.9, 19.072], [3.148, 6.571, 22.337], [3.148, 7.823, 20.753], [10.149, 1.322, 22.342], [6.649, -0.146, 20.95], [6.649, 1.32, 22.345], [2.89, 2.46, 18.595], [6.424, 1.058, 17.479], [8.399, 0.172, 22.768], [1.398, 9.237, 21.239], [3.148, 1.32, 22.346], [10.312, 7.526, 18.667], [1.41, 6.427, 18.766], [8.397, 7.868, 22.714], [4.642, 4.891, 17.298], [4.897, 7.865, 22.711], [8.4, 2.614, 22.716], [4.897, 3.983, 21.243], [6.649, 5.102, 20.952], [8.398, 3.989, 21.246], [3.242, 3.517, 16.945], [4.904, 8.997, 19.084], [8.312, 6.52, 18.422], [1.4, 7.866, 22.712], [4.899, 9.237, 21.239], [4.904, 3.527, 19.02], [8.216, -0.219, 17.552], [1.4, 5.425, 22.769], [8.775, 10.232, 15.664], [6.643, 2.575, 20.765], [3.508, 8.673, 16.758], [5.716, 8.109, 14.73], [1.75, 0.193, 16.016], [7.434, 3.229, 12.686], [8.363, 0.321, 13.635], [5.036, 6.444, 18.53], [1.382, 4.758, 16.097], [4.922, 4.516, 12.703], [6.131, 3.557, 14.697]]}, "run_times": ["melt and quench of 2 cells with the learned potential PET-MAD, 64 runs (152 atoms): 1,801 to 5,402 s each on 4 vCPUs (AMD EPYC, Intel Xeon).", "r²SCAN relaxation, 128 runs (152 atoms): 85 to 883 s each on 16 vCPUs (AMD EPYC, Intel Xeon).", "HSE06 single point, 4 runs (152 atoms): 352 to 643 s each on 16 vCPUs (AMD EPYC, Intel Xeon)."]}